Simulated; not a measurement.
{"series": "Ru(CH3C(CH)C(CH2)CH3)* → Ru* + CH3C(CH)C(CH2)CH3*, on the clean faces of conductors", "what_changes": "the face", "about": "These values are gathered from the members' own records, and the series may have further members that aren't given here. A pair of members is compared in the methods that have both. The methods disagree on it if two put it in opposite orders, each by more than any stated margin, and it's otherwise too close to tell if one is within that margin. Signs are counted likewise. A percentage is null where the mean size is within the margin. Agreement between methods doesn't show that they're right.", "quantities": [{"quantity": "the reaction's energy, in eV", "methods_and_checks": ["Plane-wave PAW DFT. rev-vdW-DF2 made the structures and vibrations, from starts that learned potentials proposed, and r²SCAN+rVV10, optB88-vdW and RPBE are single points on those structures. optB88-vdW is close kin to rev-vdW-DF2, so their agreement shows little, and RPBE has no dispersion, so it binds large fragments too weakly. A star marks what is adsorbed. Each fragment is alone in its cell on a clean face, where a film that grows is crowded and rough. Energies are electronic, with no zero-point energy unless they say so. Against 9 binding energies of H, O and small molecules on Ru, Rh and Ir, derived from measurements, the mean absolute error was 0.33 eV (29% of the mean size) in rev-vdW-DF2, 0.49 (43%) in r²SCAN+rVV10, 0.33 (29%) in optB88-vdW and 0.29 (25%) in RPBE. In rev-vdW-DF2, all of them were too strong. RPBE's error is mostly that of NH₃ and two alkanes, which it binds too weakly or not at all. In rev-vdW-DF2, 7 differences between them of over 0.2 eV (0.61 on average) were 25% off, and 100% had the right sign. So rev-vdW-DF2 missed our pass mark (0.2 eV and 25%, with differences under 50% off and 85% right in sign). Trends between faces are barely tested. No measured case had a halogen, a precursor or a large ligand, or was on Mo or a compound. In all 26 whole reactions that were checked against tabulated enthalpies (of metal halides, carbonyls and RuO₄), all four methods put the way from the gaseous precursor to the film too far uphill, by a mean 1.6 to 1.9 eV a molecule (47% to 57% of the mean size). Their spread doesn't show this error, and how it's shared among the steps is unknown."], "members": [{"member": "CsCl-type RuSi(110)", "rev-vdW-DF2": 0.93, "r²SCAN+rVV10": 0.81, "optB88-vdW": 0.9, "RPBE": 1.2}, {"member": "Ru(0001)", "rev-vdW-DF2": -0.36, "r²SCAN+rVV10": -0.39, "optB88-vdW": -0.26, "RPBE": -0.15}, {"member": "Ru(10-11)", "rev-vdW-DF2": -0.29, "r²SCAN+rVV10": -0.31, "optB88-vdW": -0.21, "RPBE": -0.09}, {"member": "Ru(10-15)", "rev-vdW-DF2": 0.1, "r²SCAN+rVV10": 0.07, "optB88-vdW": 0.23, "RPBE": 0.35}, {"member": "RuAl(110)", "rev-vdW-DF2": 0.28, "r²SCAN+rVV10": 0.22, "optB88-vdW": 0.33, "RPBE": 0.28}], "agreement": {"margin": 0.05, "all methods but RPBE": {"on_each_member's_sign": {"agree": 5, "disagree": 0}, "on_each_pair's_order": {"agree": 9, "disagree": 0, "too_close_to_tell": 1}}, "all methods": {"on_each_member's_sign": {"agree": 5, "disagree": 0}, "on_each_pair's_order": {"agree": 8, "disagree": 1, "too_close_to_tell": 1}}, "r²SCAN+rVV10 against rev-vdW-DF2": {"on_each_member's_sign": {"agree": 5, "disagree": 0}, "on_each_pair's_order": {"agree": 10, "disagree": 0}, "mean_difference": -0.052, "mean_absolute_difference_as_percent_of_the_mean_size": 13.3, "mean_absolute_difference_in_changes_between_members_as_percent_of_their_mean_size": 7.3}, "optB88-vdW against rev-vdW-DF2": {"on_each_member's_sign": {"agree": 5, "disagree": 0}, "on_each_pair's_order": {"agree": 9, "disagree": 0, "too_close_to_tell": 1}, "mean_difference": 0.066, "mean_absolute_difference_as_percent_of_the_mean_size": 19.9, "mean_absolute_difference_in_changes_between_members_as_percent_of_their_mean_size": 11.7}, "RPBE against rev-vdW-DF2": {"on_each_member's_sign": {"agree": 5, "disagree": 0}, "on_each_pair's_order": {"agree": 9, "disagree": 1}, "mean_difference": 0.186, "mean_absolute_difference_as_percent_of_the_mean_size": 47.4, "mean_absolute_difference_in_changes_between_members_as_percent_of_their_mean_size": 18.7}}}, {"quantity": "the barrier, as the rise from the reactants to the highest of them, the top and the products, in eV", "methods_and_checks": ["Plane-wave PAW DFT. rev-vdW-DF2 made the structures and vibrations, from starts that learned potentials proposed, and r²SCAN+rVV10, optB88-vdW and RPBE are single points on those structures. optB88-vdW is close kin to rev-vdW-DF2, so their agreement shows little, and RPBE has no dispersion, so it binds large fragments too weakly. A star marks what is adsorbed. Each fragment is alone in its cell on a clean face, where a film that grows is crowded and rough. Energies are electronic, with no zero-point energy unless they say so. Against 15 barriers of small molecules on Ru, Rh, Ir and NiAl, derived from measurements (three are those of functionals that match molecular beams, one of them RPBE), the mean absolute error was 0.41 eV (46% of the mean size) in rev-vdW-DF2, 0.50 (55%) in r²SCAN+rVV10, 0.35 (39%) in optB88-vdW and 0.16 (18%) in RPBE. On average rev-vdW-DF2 put the 7 from the gas 0.56 eV (77%) too low, the 5 splittings on the surface 0.29 eV (31%) too low and the 3 recombinations 0.28 eV (22%) too high. In rev-vdW-DF2, 29 differences between them of over 0.2 eV (0.87 on average) were 58% off, and 86% had the right sign. So rev-vdW-DF2 missed our pass mark (0.2 eV and 25%, with differences under 50% off and 85% right in sign). RPBE met it. Trends between faces are barely tested. No measured case had a halogen, a precursor or a large ligand, or was on Mo or a silicide. In all 26 whole reactions that were checked against tabulated enthalpies (of metal halides, carbonyls and RuO₄), all four methods put the way from the gaseous precursor to the film too far uphill, by a mean 1.6 to 1.9 eV a molecule (47% to 57% of the mean size). Their spread doesn't show this error, and how it's shared among the steps is unknown."], "members": [{"member": "CsCl-type RuSi(110)", "note": "On the lowest proposed path DFT couldn't converge this step's saddle, so the barrier is only an estimate, which may be too high or too low. ", "rev-vdW-DF2": 1.76, "r²SCAN+rVV10": 1.77, "optB88-vdW": 1.56, "RPBE": 1.85}, {"member": "Ru(0001)", "rev-vdW-DF2": 0.23, "r²SCAN+rVV10": 0.22, "optB88-vdW": 0.27, "RPBE": 0.51}, {"member": "Ru(10-11)", "rev-vdW-DF2": 0.36, "r²SCAN+rVV10": 0.41, "optB88-vdW": 0.4, "RPBE": 0.54}, {"member": "Ru(10-15)", "note": "In DFT a rough band between a minimum of the reactants and one of the products showed no saddle above both, so the top is the highest minimum on it.", "rev-vdW-DF2": 0.65, "r²SCAN+rVV10": 0.8, "optB88-vdW": 0.64, "RPBE": 0.7}, {"member": "RuAl(110)", "rev-vdW-DF2": 0.83, "r²SCAN+rVV10": 0.73, "optB88-vdW": 0.87, "RPBE": 0.85}], "agreement": {"margin": 0.05, "all methods but RPBE": {"on_each_member's_sign": {"agree": 5, "disagree": 0}, "on_each_pair's_order": {"agree": 9, "disagree": 1}}, "all methods": {"on_each_member's_sign": {"agree": 5, "disagree": 0}, "on_each_pair's_order": {"agree": 8, "disagree": 1, "too_close_to_tell": 1}}, "r²SCAN+rVV10 against rev-vdW-DF2": {"on_each_member's_sign": {"agree": 5, "disagree": 0}, "on_each_pair's_order": {"agree": 9, "disagree": 1}, "mean_difference": 0.02, "mean_absolute_difference_as_percent_of_the_mean_size": 8.4, "mean_absolute_difference_in_changes_between_members_as_percent_of_their_mean_size": 15.9}, "optB88-vdW against rev-vdW-DF2": {"on_each_member's_sign": {"agree": 5, "disagree": 0}, "on_each_pair's_order": {"agree": 10, "disagree": 0}, "mean_difference": -0.018, "mean_absolute_difference_as_percent_of_the_mean_size": 8.6, "mean_absolute_difference_in_changes_between_members_as_percent_of_their_mean_size": 15.0}, "RPBE against rev-vdW-DF2": {"on_each_member's_sign": {"agree": 5, "disagree": 0}, "on_each_pair's_order": {"agree": 9, "disagree": 0, "too_close_to_tell": 1}, "mean_difference": 0.124, "mean_absolute_difference_as_percent_of_the_mean_size": 16.2, "mean_absolute_difference_in_changes_between_members_as_percent_of_their_mean_size": 18.4}}}]}